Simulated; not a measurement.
{"formula": "PbO", "space_group": "Pbcm", "property": "point defect", "of": {"defect": "C on O's site"}, "method": {"name": "r²SCAN+rVV10 supercell at one k-point, searched from several starting structures in PBEsol, corrected for its size, and set against HSE06's band edges", "program": "VASP 6.6.1, with our DFT code for the band edges and the permittivity, and pydefect 0.10.1 for the correction", "known_error": "Twenty-four acceptors' levels were 0.26 eV from measured ones on average, and mostly too deep; formation energies were 0.5 eV off for Schottky and Frenkel pairs, nearly all in halides, and a like calculation of neutral oxygen vacancies was 0.8 eV off."}, "notes": ["Charges from +4 to −2 were calculated, in a supercell of 64 atoms whose images lie 11.1 Å apart. There, at one mean-value k-point, away from Γ, VASP relaxed 25 defect structures with PBEsol, and then, with r²SCAN+rVV10, the best at each charge that the defect held. A relaxation stops, often at its first step in the second functional, once it is predicted to gain under 4 meV more in the first or 8 meV in the second, and that gain is counted. One that runs out of steps may have up to 50 meV left. The size correction (after Kumagai and Oba) uses a static permittivity of 9 to over 200 by axis.", "No charge more positive than +4 was calculated, though it may reach one, so a level may be missing, and the formation energy too high. Only the nearest neighbours are listed, so longer bonds may be left out. In such a compound of Pb, HSE06's gap may be too wide as well as too narrow, and the levels' depths err with it. The edges' error also passes into the formation energies of charged states, and of those with a shallow or localised carrier.", "The remaining notes are on the crystal's structure and ground state.", "The crystal's relaxation began in space group Pca2_1 with 8 atoms in the primitive cell, and ended within 0.03 Å of the higher symmetry of space group Pbcm.", "The gap in r²SCAN+rVV10 is typically 20 to 30% too narrow, by our tests.", "With spin–orbit coupling a gap in r²SCAN+rVV10 is usually too narrow, so it needn't be nearer the real one than the gap without."], "caution": "Some of these results are doubtful; see the notes after them.", "values": {"host_band_gap_eV": 2.96, "stable_charges": null, "transition_levels": [{"charges": "+4/+3", "above_valence_band_eV": 0.58, "below_conduction_band_eV": 2.38}, {"charges": "+3/0", "above_valence_band_eV": null, "below_conduction_band_eV": null}, {"charges": "0/-1", "above_valence_band_eV": null, "below_conduction_band_eV": null}, {"charges": "-1/-2", "above_valence_band_eV": 2.02, "below_conduction_band_eV": 0.93}], "formation_energy_with_fermi_level_at_valence_band_top_eV": {"+4": -1.9, "+3": -1.32, "+2": 0.89, "+1": 2.78, "0": null, "-1": 6.66, "-2": 8.68}, "formation_energy_with_fermi_level_in_mid_gap_eV": 3.12, "growth_for_these_energies": {"favours_the_defect": "most", "chemical_potentials_from_elements_at_0_K_eV": {"C": -0.18, "O": -2.53}, "in_equilibrium_with": ["elemental Pb", "solid Pb₂O(CO₃) from the Materials Project"]}, "unpaired_electrons": {"+4": 0, "+3": 1, "0": 0, "-1": 1, "-2": 0}}, "structure": {"cell": {"a": 5.93, "b": 5.508, "c": 4.706}, "sites": [["Pb", "4d", 0.2298, 0.0109, 0.25], ["O", "4d", 0.1329, 0.407, 0.25]], "relaxed_in": "r²SCAN+rVV10", "starting_structure": "a calculated one from the Materials Project"}, "ground_state": {"method": "r²SCAN+rVV10", "program": "our DFT code", "energy_above_hull_meV_per_atom": 0, "magnetic_order": "none"}, "notes_on_the_results": {"notes": ["Aligned by the mean electrostatic potential, HSE06's valence-band top lies 0.39 eV below r²SCAN+rVV10's, and its conduction-band bottom 0.15 eV above r²SCAN+rVV10's, whose gap is 2.42 eV with the supercell's settings. These values leave out spin–orbit coupling, which narrows the ground state's gap by 0.12 eV. Unless it is said below, a deep level stays put while those edges move, so its depth changes by that edge's shift.", "At a charge of −2, it has 4 Pb at 2.29 to 2.34 Å, where O had 4 Pb at 2.23 to 2.46 Å. At a charge of −1, with one unpaired electron and 54% of the atoms' spin on one C, it has 4 Pb at 2.31 to 2.40 Å, where O had 4 Pb at 2.23 to 2.46 Å. At a charge of +3, with one unpaired electron and 71% of the atoms' spin on two Pb, one C and two O, it has 2 O at 1.31 Å and 1 Pb at 2.35 Å, where O had 4 Pb at 2.23 to 2.46 Å (of which 3 Pb are now 2.60 to 4.53 Å away), and lies 1.9 Å off the site, and one Pb atom has moved 0.9 Å away from the defect's site. At a charge of +4, it has 1 O at 1.15 Å, where O had 4 Pb at 2.23 to 2.46 Å (of which 4 Pb are now 2.75 to 3.80 Å away), and lies 1.4 Å off the site, and 2 Pb atoms have moved 0.8 to 0.9 Å away from the defect's site.", "At a charge of 0 it or the atoms near it can rearrange, but the best such structure that was found misses being stable by 0.25 eV where it comes nearest: it has 1 O at 1.38 Å and 2 Pb at 2.28 Å, where O had 4 Pb at 2.23 to 2.46 Å (of which 2 Pb are now 2.51 to 3.92 Å away), and lies 1.5 Å off the site.", "The following capture's numbers are only for information, and aren't settled, since the energy of one of its two charges isn't. At a charge of −1 the defect can capture a hole from the valence-band top, which frees 1.75 eV. The atoms then rearrange, by 16.9 amu^½ Å in mass-weighted distance, and give 1.02 eV to phonons, so the emission peaks at 0.72 eV. Of that relaxation, 0.23 eV is the correction for the cell's size, mostly for the ions' polarisation beyond it. The motion and its forces are only those within the cell. An atom moves by 1.5 Å or more, so that distance is too long if a like site lies nearer. By the forces that set off that motion, the phonons' mean energy is 15 meV, and so the Huang–Rhys factor is 68. That makes the band 0.29 eV wide at half its height in the cold, and 0.55 eV at 300 K. The two states' parabolas cross 0.13 eV up, which is the classical barrier to capture without light. Any error in HSE06's gap passes into these energies. This capture is at the level (0/−1), 1.75 eV above the valence-band top and 1.21 eV below the conduction-band bottom. That isn't among the levels above, since the state at a charge of 0 misses being stable by 0.25 eV where it comes nearest. In that state, it has 1 O at 1.38 Å and 2 Pb at 2.28 Å, where O had 4 Pb at 2.23 to 2.46 Å (of which 2 Pb are now 2.51 to 3.92 Å away), and lies 1.5 Å off the site.", "The closed shell at a charge of 0 came out unstable beside a stable open one, from whose structure it wasn't started. So a lower form or spin of it may have been missed, and its energy and levels aren't settled.", "These numbers aren't settled, and are only for information. The charges that came out stable are +4, +3, −1 and −2. With the Fermi level at the valence-band top, the formation energy came out at 4.91 eV at a charge of 0. Counted from the valence-band top, the runs put the level (+3/−1) at 2.00 eV.", "O₂ is taken as no richer than at 1000 K and 1 bar, and all else is at 0 K. With the Fermi level less than 0.47 eV above the valence-band top its energy is below zero, so it would form until it had pushed the Fermi level back."]}, "run_times": {"this_property": ["Our DFT code, r²SCAN single point, 2 runs (8 atoms): 5 s (72 k-points) and 8 s (240 k-points) on 4 vCPUs (AMD EPYC 9R45).", "Our DFT code, r²SCAN single point with band energies, 4 runs (8 atoms): from 6 s (72 k-points, bands at 15 k-points) to 11 s (72 k-points, bands at 91 k-points) on 4 vCPUs, summing to 37 s.", "Our DFT code, r²SCAN single point with band energies (8 atoms, 72 k-points, bands at 49 k-points): 4 s on 16 vCPUs (AMD EPYC).", "Our DFT code, HSE06 single point with band energies (8 atoms, 64 k-points, bands at 5 k-points): 53 s on 16 vCPUs (AMD EPYC).", "Our DFT code, r²SCAN DFPT Γ-point phonons, permittivity and Born charges with their ground state (8 atoms, 96 k-points, further k-points of its own for the field's response): 1.8 min on 4 vCPUs (Intel Xeon Platinum 8375C).", "Our DFT code, r²SCAN DFPT Γ-point phonons with their ground state (8 atoms, 384 k-points): 72 s on 4 vCPUs (AMD EPYC 9R45).", "pydefect, finite-size charge corrections, 27 runs: 2 to 4 s each on 4 vCPUs, summing to 71 s.", "Its runs, timed or not, include those on the perfect crystal, and any on an element, but not those behind its hull of competing phases."]}}